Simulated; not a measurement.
{"formula": "Au8Al", "space_group": "I4/mmm", "property": "Bader charges", "method": {"name": "r²SCAN, with Bader's analysis of the density", "program": "our DFT code", "known_error": "In our tests on over 100 crystals, our DFT code's and VASP's mean charges of an element differed by 0.01 e in the median, and by about 0.3 e at most, in perchlorates, where our DFT code's match a calculation with all the electrons."}, "notes": ["Sites are numbered by element in the order of the structure's list, and are given only where an element's atoms differ by 0.05 e or more.", "A Bader charge is not an oxidation state: in a salt it's usually smaller, and in an alloy it also counts how the atoms share the space.", "Our own script averages the atoms' charges, and gives any maximum of the density on a bond between two like atoms of a non-metal or metalloid to those atoms.", "Electrons between the atoms, as in an electride, count as an atom's unless the density has a maximum there.", "The values leave out spin–orbit coupling."], "caution": "The crystal's structure or ground state is in some doubt; see the notes after the results.", "values": {"mean_charges_e": {"Au": -0.22, "Al": 1.77}, "charges_of_unlike_sites_e": {"Au1": -0.29, "Au2": -0.15}, "mean_basin_volumes_Å3": {"Au": 18.4, "Al": 7.7}}, "structure": {"cell": {"a": 8.749, "c": 4.047}, "sites": [["Au", "8h", 0.3389, 0.3389, 0], ["Au", "8i", 0.3288, 0, 0], ["Al", "2a", 0, 0, 0]], "relaxed_in": "r²SCAN", "starting_structure": "a calculated one from the Alexandria database"}, "ground_state": {"method": "r²SCAN", "program": "our DFT code", "energy_above_hull_meV_per_atom": 28, "magnetic_order": "none"}, "notes_on_the_results": {"notes": ["The remaining notes are on the crystal's structure and ground state.", "The crystal's relaxation moved far from the starting structure."]}, "run_times": {"this_property": ["Our DFT code, r²SCAN single point with Bader charges (9 atoms, 648 k-points): 25 s on 4 vCPUs (AMD EPYC)."]}}